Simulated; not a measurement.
{"formula": "SrCaO2", "space_group": "P4/mmm", "property": "Bader charges", "method": {"name": "r²SCAN, with Bader's analysis of the density", "program": "our DFT code", "known_error": "In our tests on over 100 crystals, our DFT code's and VASP's mean charges of an element differed by 0.01 e in the median, and by about 0.3 e at most, in perchlorates, where our DFT code's match a calculation with all the electrons."}, "notes": ["A Bader charge is not an oxidation state: in a salt it's usually smaller, and in an alloy it also counts how the atoms share the space.", "Our own script averages the atoms' charges, and gives any maximum of the density on a bond between two like atoms of a non-metal or metalloid to those atoms.", "The remaining notes are on the crystal's structure and ground state.", "The gap in r²SCAN is typically 20 to 30% too narrow, by our tests."], "caution": "The crystal's structure or ground state is in some doubt; see the notes after the results.", "values": {"mean_charges_e": {"Sr": 1.52, "Ca": 1.54, "O": -1.53}, "mean_basin_volumes_Å3": {"Sr": 16.0, "Ca": 12.6, "O": 16.9}}, "structure": {"cell": {"a": 3.534, "c": 4.993}, "sites": [["Sr", "1a", 0, 0, 0], ["Ca", "1d", 0.5, 0.5, 0.5], ["O", "1b", 0, 0, 0.5], ["O", "1c", 0.5, 0.5, 0]], "relaxed_in": "r²SCAN", "starting_structure": "a calculated one from the Materials Project"}, "ground_state": {"method": "r²SCAN", "program": "our DFT code", "energy_above_hull_meV_per_atom": 54, "magnetic_order": "none"}, "notes_on_the_results": {"notes": ["The remaining notes are on the crystal's structure and ground state.", "Another structure of this formula, one from Alexandria in space group R-3m, lies 26 meV per atom below the crystal."]}, "run_times": {"this_property": ["Our DFT code, r²SCAN single point with Bader charges (4 atoms, 576 k-points): 4 s on 4 vCPUs (AMD EPYC)."]}}